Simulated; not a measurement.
{"material": "amorphous Si₅₆Li₂₉Y₁₅ oxide", "nominal_atomic_percent": {"Li": 11.65, "O": 59.84, "Si": 22.49, "Y": 6.02}, "how_its_cells_were_made": "The learned potential PET-MAD-S 1.6 cooled 6 melts of about 102 atoms (starting temperature 3800 to 4300 K) at 110 to 120 K/ps, with its pressure corrected to DFT's, to 45% of their starting temperature, and then to 300 K in a few ps. VASP, in r²SCAN+rVV10 without spin, then relaxed each glass's atoms and volume at 0 K. Springs kept the hot anions from pairing. So fast a quench leaves more disorder than a real glass has, and the composition may really crystallise or unmix.", "cell": "Number 3 of 6. One cell's values scatter about the glass's.", "atoms_in_the_cell": {"Li": 12, "O": 61, "Si": 23, "Y": 6}, "structure": {"method": "A learned potential's quench, last relaxed in r²SCAN+rVV10 by our DFT code.", "cubic_cell_side_angstrom": 10.874, "positions_angstrom": {"Li": [[4.48, 5.75, 9.12], [3.59, 5.46, 3.68], [6.34, 10.46, 7.12], [6.28, 4.26, 3.92], [8.58, 4.79, 10.01], [7.4, 9.64, 9.52], [10.15, 4.13, 4.48], [4.75, 2.56, 2.21], [9.26, 10.57, 6.37], [0.24, 9.17, 5.76], [0.38, 0.98, 7.25], [3.09, 3.51, 10.68]], "O": [[4.8, 2.17, 9.69], [9.23, 3.62, 7.8], [9.83, 0.16, 8.26], [3.22, 1.75, 5.78], [6.42, 0.29, 8.92], [6.44, 5.24, 5.71], [10.07, 2.26, 10.12], [0.5, 7.22, 4.95], [6.8, 8.8, 0.23], [9.43, 4.35, 0.8], [2.95, 4.76, 9.25], [4.11, 1.28, 3.41], [8.85, 1.92, 1.7], [3.18, 8.27, 0.63], [5.0, 6.45, 7.53], [4.87, 3.95, 0.5], [5.87, 10.51, 5.2], [6.85, 7.79, 6.23], [4.0, 4.33, 6.48], [10.1, 10.52, 3.2], [9.26, 9.05, 5.23], [9.89, 7.92, 2.84], [10.07, 2.15, 4.04], [10.52, 7.47, 7.35], [6.08, 1.7, 1.06], [0.9, 2.77, 7.46], [5.44, 6.43, 10.66], [1.63, 7.24, 2.58], [4.4, 10.4, 10.47], [4.27, 3.73, 3.78], [6.3, 5.32, 2.15], [3.82, 0.63, 8.07], [0.56, 2.43, 1.17], [7.55, 1.21, 3.75], [3.2, 9.81, 4.25], [0.31, 4.93, 9.01], [8.95, 6.11, 5.73], [5.76, 2.28, 5.27], [0.17, 0.22, 5.63], [1.52, 0.96, 3.51], [8.8, 10.49, 10.55], [7.21, 3.24, 9.96], [0.21, 5.0, 6.37], [0.59, 0.13, 10.45], [1.52, 9.32, 7.32], [2.82, 10.65, 1.67], [6.83, 7.77, 8.83], [10.73, 8.82, 9.46], [5.13, 9.55, 2.04], [7.7, 9.43, 3.05], [1.6, 6.1, 0.21], [7.31, 6.97, 3.86], [4.42, 6.68, 4.92], [8.04, 6.43, 0.02], [3.73, 5.97, 1.75], [4.95, 9.11, 7.39], [10.53, 5.46, 3.2], [1.84, 7.12, 8.73], [2.09, 2.24, 9.86], [8.2, 3.85, 3.52], [7.73, 0.94, 6.46]], "Si": [[6.75, 1.0, 5.18], [2.5, 6.95, 1.25], [5.91, 2.77, 10.75], [0.23, 6.93, 3.35], [4.84, 5.61, 6.07], [0.79, 1.72, 10.57], [10.78, 4.01, 7.69], [1.66, 5.69, 9.49], [8.62, 2.34, 3.28], [10.47, 6.48, 6.1], [7.44, 6.51, 5.37], [5.85, 7.82, 7.53], [6.84, 7.36, 10.45], [0.77, 8.25, 8.25], [2.91, 0.18, 3.25], [4.86, 0.55, 9.29], [4.21, 2.39, 4.68], [0.06, 0.72, 4.12], [5.15, 5.46, 1.09], [9.19, 9.22, 3.66], [3.93, 9.7, 0.98], [9.88, 2.85, 0.79], [10.17, 10.33, 9.71]], "Y": [[3.29, 10.24, 6.4], [7.25, 10.65, 1.32], [8.29, 1.81, 8.52], [8.48, 5.79, 2.16], [3.06, 2.82, 7.8], [5.7, 8.65, 3.98]]}}, "density": {"method": "The volume that VASP's r²SCAN+rVV10 gave after the learned potential's quench.", "known_error": "It was 4% from the measured density (root mean square) in 45 oxide glasses and dense films.", "g_per_cm3": 2.89}, "thermal_conductivity": {"method": "Calculated by the harmonic theory of Allen and Feldman, in r²SCAN+rVV10 without spin, by our plane-wave PAW DFT code. That relaxed the cell's atoms again at its volume, to 0.003 eV/Å, and found its force constants by perturbation theory, at 500 eV and Γ. They were interpolated to 4×4×4 wavevectors, with the long-ranged forces of the Born charges. A mode's diffusivity sums its couplings to the others by the heat flux, and we gave that sum's delta function a Gaussian's standard deviation of 1.4 meV, which is four spacings of the lower half of the modes. The modes have Bose–Einstein statistics, and the structure is frozen at every temperature. Anharmonicity, the long free paths of sound waves, any electrons' heat and a film's interfaces are left out.", "known_error": "It usually reads low, and it failed its check on films. For about 55 bulk oxide glasses at room temperature, it gave a median 0.8 of the measured value, and 0.65 to 1.1 for eight in ten. About a quarter of those were measured as diffusivities, which we multiplied by our own heat capacities. For 19 oxide and nitride films the median was 0.8 too, but that range was 0.5 to 1.6, and it predicted the changes between one laboratory's films no better than assuming none. In–Zn and In–Ga–Zn oxides read 0.45 to 0.75, and no oxide of Hf or Zr could be checked. Other temperatures are nearly unchecked, and the cold values can be much lower still, as Si₃N₄'s was at 100 K.", "at_300_k_w_per_m_k": 0.899, "along_x_y_and_z_at_300_k_w_per_m_k": [0.85, 0.968, 0.878], "by_temperature_w_per_m_k": {"100 K": 0.444, "150 K": 0.62, "200 K": 0.744, "250 K": 0.833, "300 K": 0.899, "400 K": 0.988, "500 K": 1.04, "600 K": 1.08}}, "dielectric_response": {"method": "Perturbation theory in r²SCAN+rVV10 by our DFT code, on a shifted 2×2×2 mesh, with the ions' part from the harmonic modes at Γ. One soft mode can dominate that part in a cell.", "known_error": "These weren't themselves checked against measurements. In 356 oxide cells both constants were a median 2% above those of a method in VASP, whose static constant erred by about 25% against measured oxides. That one was 1.6 to 1.8 times too high for five of nine films with much La or Zr, and only 0.4 to 0.6 of the four highest measured constants, those of Nb₂O₅, SrTa₂O₆, LaLuO₃ and a bismuth borate.", "electronic_dielectric_constant": 2.58, "static_dielectric_constant": 7.62, "mean_born_charges_e": {"Li": 1.04, "O": -1.75, "Si": 3.15, "Y": 3.62}}, "run_times": ["r²SCAN+rVV10 relaxation, perturbation theory with a field and Allen–Feldman sums in our DFT code (102 atoms): 457 s on 16 vCPUs (AMD EPYC)."]}